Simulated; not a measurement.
{"formula": "Ba6N3Se", "space_group": "P2_1/m", "property": "Bader charges", "method": {"name": "r²SCAN+rVV10, with Bader's analysis of the density", "program": "our DFT code", "known_error": "In our tests on over 100 crystals, our DFT code's and VASP's mean charges of an element differed by 0.01 e in the median, and by about 0.3 e at most, in perchlorates, where our DFT code's match a calculation with all the electrons."}, "notes": ["Sites are numbered by element in the order of the structure's list, and are given only where an element's atoms differ by 0.05 e or more.", "A Bader charge is not an oxidation state: in a salt it's usually smaller, and in an alloy it also counts how the atoms share the space.", "Our own script averages the atoms' charges, and gives any maximum of the density on a bond between two like atoms of a non-metal or metalloid to those atoms.", "Electrons between the atoms, as in an electride, count as an atom's unless the density has a maximum there."], "caution": "The crystal's structure or ground state is in some doubt; see the notes after the results.", "structure": {"cell": {"a": 11.415, "b": 4.088, "c": 14.285, "beta": 107.14}, "sites": [["Ba", "2e", 0.0083, 0.25, 0.272], ["Ba", "2e", 0.1411, 0.25, 0.5512], ["Ba", "2e", 0.4566, 0.25, 0.2244], ["Ba", "2e", 0.6336, 0.25, 0.0722], ["Ba", "2e", 0.7086, 0.25, 0.6194], ["Ba", "2e", 0.8269, 0.25, 0.8991], ["N", "2e", 0.2276, 0.25, 0.2501], ["N", "2e", 0.5467, 0.25, 0.8907], ["N", "2e", 0.92, 0.25, 0.5765], ["Se", "2e", 0.1265, 0.25, 0.9098]], "relaxed_in": "r²SCAN+rVV10", "starting_structure": "a calculated one from the Alexandria database"}, "values": {"mean_charges_e": {"Ba": 1.14, "N": -1.81, "Se": -1.45}, "charges_of_unlike_sites_e": {"Ba1": 1.28, "Ba2": 0.99, "Ba3": 1.0, "Ba4": 1.25, "Ba5": 0.98, "Ba6": 1.37}, "mean_basin_volumes_Å3": {"Ba": 35.6, "N": 21.3, "Se": 41.1}}, "ground_state": {"method": "r²SCAN+rVV10", "program": "our DFT code", "energy_above_hull_meV_per_atom": 32, "magnetic_order": "ferromagnetic", "kind_of_order_is_decided_in_this_method": false}, "notes_on_the_results": {"notes": ["The remaining notes are on the crystal's structure and ground state.", "The magnetic order is undecided, since no order with opposed spins was tried. DFT often gives a metal weak moments that the real one lacks, so this one's may not be real."]}, "run_times": {"this_property": ["Our DFT code, r²SCAN+rVV10 single point with Bader charges (20 atoms, 144 k-points, spin-polarised): 2.2 min on 16 vCPUs (AMD EPYC)."]}}